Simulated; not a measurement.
{"formula": "Ag3PS4", "space_group": "P-43n", "property": "shifts of the vibrations at Γ with pressure", "method": {"name": "harmonic modes at Γ, from force constants by perturbation theory in r²SCAN, in cells with 2% less and more volume, with the shape and atoms relaxed", "program": "The DFT code, with our own scripts for the modes and their slopes", "known_error": "In our tests on 14 insulators without moments, half of 62 measured slopes, all under 10 cm⁻¹ per GPa, were met within 0.4, and nine in ten within 1.1."}, "notes": ["A Grüneisen parameter is −d ln ν/d ln V, and a slope is that times the frequency over the bulk modulus, both at zero pressure and 0 K.", "A line whose frequency is imaginary or zero is given no shift.", "Under 50 cm⁻¹ neither a Grüneisen parameter nor a slope counts as a value, since a small error in the forces can change them much.", "In our tests, two codes' Grüneisen parameters differed by up to 0.15 for lines above 170 cm⁻¹, and mostly by up to 0.4 for those from 90 to 150, and none under 90 was compared. For a line near 90 cm⁻¹ that pressure softens fast, they were −5.9 and −4.4.", "Polar modes are taken at their transverse frequencies.", "A negative frequency is an imaginary one.", "The remaining notes are on the crystal's structure and ground state.", "r²SCAN puts Cu's and Ag's filled d levels too high, so such a compound's gap is typically 0.6 to 1.1 eV too narrow, and can close."], "caution": "Some of these results are doubtful; see the notes after them.", "values": {"highest_mode_slope_cm-1_per_GPa": 5.5, "highest_mode_gruneisen_parameter": 0.62, "least_gruneisen_parameter_of_modes_from_50_cm-1": 0.55, "modes": [{"frequency_cm-1": -9, "symmetry": "E", "allowed_in": "Raman", "gruneisen_parameter": null, "slope_cm-1_per_GPa": null, "kinetic_energy_and_motion": "Ag 100%"}, {"frequency_cm-1": 27, "symmetry": "A2", "allowed_in": "neither Raman nor infrared", "gruneisen_parameter": null, "slope_cm-1_per_GPa": null, "kinetic_energy_and_motion": "Ag 100%"}, {"frequency_cm-1": 35, "symmetry": "T2", "allowed_in": "Raman and infrared", "gruneisen_parameter": null, "slope_cm-1_per_GPa": null, "kinetic_energy_and_motion": "Ag 91%"}, {"frequency_cm-1": 42, "symmetry": "T1", "allowed_in": "neither Raman nor infrared", "gruneisen_parameter": null, "slope_cm-1_per_GPa": null, "kinetic_energy_and_motion": "Ag 85%"}, {"frequency_cm-1": 67, "symmetry": "T1", "allowed_in": "neither Raman nor infrared", "gruneisen_parameter": 2.1, "slope_cm-1_per_GPa": 2.4, "kinetic_energy_and_motion": "Ag 91%"}, {"frequency_cm-1": 69, "symmetry": "T2", "allowed_in": "Raman and infrared", "gruneisen_parameter": 2.3, "slope_cm-1_per_GPa": 2.6, "kinetic_energy_and_motion": "Ag 81%, S 19%"}, {"frequency_cm-1": 98, "symmetry": "T2", "allowed_in": "Raman and infrared", "gruneisen_parameter": 2.9, "slope_cm-1_per_GPa": 4.8, "kinetic_energy_and_motion": "S 57%, Ag 33%; stretches Ag–S"}, {"frequency_cm-1": 146, "symmetry": "T2", "allowed_in": "Raman and infrared", "gruneisen_parameter": 2.5, "slope_cm-1_per_GPa": 6.3, "kinetic_energy_and_motion": "S 68%, Ag 25%; stretches Ag–S"}, {"frequency_cm-1": 181, "symmetry": "T1", "allowed_in": "neither Raman nor infrared", "gruneisen_parameter": 2.12, "slope_cm-1_per_GPa": 6.5, "kinetic_energy_and_motion": "S 62%, P 27%; shifts PS₄ groups"}, {"frequency_cm-1": 189, "symmetry": "T1", "allowed_in": "neither Raman nor infrared", "gruneisen_parameter": 2.28, "slope_cm-1_per_GPa": 7.3, "kinetic_energy_and_motion": "S 91%; turns PS₄ groups"}, {"frequency_cm-1": 215, "symmetry": "E", "allowed_in": "Raman", "gruneisen_parameter": 0.89, "slope_cm-1_per_GPa": 3.2, "kinetic_energy_and_motion": "S 100%; bends PS₄ groups"}, {"frequency_cm-1": 240, "symmetry": "E", "allowed_in": "Raman", "gruneisen_parameter": 1.23, "slope_cm-1_per_GPa": 5.0, "kinetic_energy_and_motion": "S 100%; bends PS₄ groups"}, {"frequency_cm-1": 267, "symmetry": "T1", "allowed_in": "neither Raman nor infrared", "gruneisen_parameter": 0.55, "slope_cm-1_per_GPa": 2.5, "kinetic_energy_and_motion": "S 88%; bends PS₄ groups"}, {"frequency_cm-1": 276, "symmetry": "T2", "allowed_in": "Raman and infrared", "gruneisen_parameter": 0.59, "slope_cm-1_per_GPa": 2.8, "kinetic_energy_and_motion": "S 80%, P 17%; bends PS₄ groups"}, {"frequency_cm-1": 400, "symmetry": "A2", "allowed_in": "neither Raman nor infrared", "gruneisen_parameter": 0.67, "slope_cm-1_per_GPa": 4.5, "kinetic_energy_and_motion": "S 100%; stretches P–S symmetrically"}, {"frequency_cm-1": 407, "symmetry": "A1", "allowed_in": "Raman", "gruneisen_parameter": 0.64, "slope_cm-1_per_GPa": 4.4, "kinetic_energy_and_motion": "S 100%; stretches P–S symmetrically"}, {"frequency_cm-1": 497, "symmetry": "T2", "allowed_in": "Raman and infrared", "gruneisen_parameter": 0.7, "slope_cm-1_per_GPa": 5.9, "kinetic_energy_and_motion": "P 60%, S 40%; stretches P–S antisymmetrically"}, {"frequency_cm-1": 527, "symmetry": "T1", "allowed_in": "neither Raman nor infrared", "gruneisen_parameter": 0.62, "slope_cm-1_per_GPa": 5.5, "kinetic_energy_and_motion": "P 62%, S 38%; stretches P–S antisymmetrically"}], "bulk_modulus_GPa": 59}, "structure": {"cell": {"a": 6.926}, "sites": [["Ag", "6c", 0.25, 0.5, 0], ["P", "2a", 0, 0, 0], ["S", "8e", 0.1718, 0.1718, 0.1718]], "relaxed_in": "r²SCAN", "starting_structure": "a calculated one from the Open Quantum Materials Database"}, "ground_state": {"method": "r²SCAN", "program": "dft", "energy_above_hull_meV_per_atom": 27, "magnetic_order": "none"}, "notes_on_the_results": {"notes": ["The lowest frequency is too near zero to tell whether the crystal would distort, since for such a vibration a real one under 20 cm⁻¹ can't be told from an imaginary one.", "Its harmonic spectrum, by frozen waves, has a mode of 9i cm⁻¹ at Γ, so the crystal may distort at 0 K, and all of this is for the undistorted structure.", "The remaining notes are on the crystal's structure and ground state.", "The crystal lies 27 meV per atom above another structure of this formula, a measured one (COD 1510028) in space group Pmn2_1."]}, "run_times": {"this_property": ["r²SCAN relaxation in a fixed cell, 3 runs (16 atoms, 128 k-points): from 12 s (2 steps) to 15 s (3 steps) on 16 vCPUs (AMD EPYC), summing to 40 s.", "r²SCAN DFPT Γ-point phonons with their ground state, 4 runs (16 atoms): from 48 s (5×5×5 k-mesh) to 3.6 min (7×7×7 k-mesh) on 16 vCPUs, summing to 7.4 min.", "Together these used 2.1 vCPU-hours."]}}